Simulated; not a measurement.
{"formula": "Mg8Ni2In", "space_group": "C2/m", "property": "electric field gradients and quadrupole couplings", "method": {"name": "r²SCAN", "program": "dft", "known_error": "In our tests on 74 crystals, 83 quadrupole couplings of various elements lay typically 10% from the measured ones, and within 25% four times in five, though small ones can be far off."}, "notes": ["The gradients are for atoms at rest. Vzz is the tensor's principal value of largest size. A coupling is the size of eQVzz/h, for the isotope's tabulated quadrupole moment Q (Stone, IAEA, INDC(NDS)-0833, 2021). A site's number counts its element's sites in the structure's order.", "Spin–orbit coupling is left out, which can move the gradients at and beside In. In our tests it moved some heavy elements' by next to nothing, and Bi's in Bi₂Se₃ by over half."], "caution": "Some of these results are doubtful; see the notes after them.", "values": {"sites": {"Mg1": {"Vzz_1e21_V_per_m2": -2.43, "asymmetry": 0.83, "isotope": "25Mg", "quadrupole_coupling_size_MHz": 11.7, "highest_NQR_line_MHz": 3.19}, "Mg2": {"Vzz_1e21_V_per_m2": 0.83, "asymmetry": 0.93, "isotope": "25Mg", "quadrupole_coupling_size_MHz": 4.0, "highest_NQR_line_MHz": 1.07}, "Mg3": {"Vzz_1e21_V_per_m2": -1.25, "asymmetry": 0.91, "isotope": "25Mg", "quadrupole_coupling_size_MHz": 6.01, "highest_NQR_line_MHz": 1.61}, "Ni": {"Vzz_1e21_V_per_m2": null}, "In": {"Vzz_1e21_V_per_m2": -2.56, "asymmetry": 0.28, "Vzz_axis": "towards a neighbouring Mg", "isotope": "115In", "quadrupole_coupling_size_MHz": 47.8, "highest_NQR_line_MHz": 7.92}}}, "structure": {"cell": {"a": 7.942, "b": 11.804, "c": 4.855, "beta": 103.5}, "sites": [["Mg", "4g", 0, 0.2543, 0], ["Mg", "4i", 0.3892, 0, 0.2034], ["Mg", "8j", 0.1947, 0.134, 0.5765], ["Ni", "4h", 0, 0.3176, 0.5], ["In", "2a", 0, 0, 0]], "relaxed_in": "r²SCAN", "starting_structure": "a calculated one from the Alexandria database"}, "ground_state": {"method": "r²SCAN", "program": "dft", "energy_above_hull_meV_per_atom": 69, "magnetic_order": "none"}, "notes_on_the_results": {"notes": ["In 10²¹ V/m², Vzz comes out as −0.51 (asymmetry 0.64) at Ni. That isn't given as a value, since it changes much with the k-points.", "At In, a coarser mesh of k-points changes the gradient by 15%.", "By Löwdin's projections, In's p orbital along the axis of Vzz holds 1.28 electrons, and the two across it 1.24 each on average. These counts move charge from anions to cations, so they compare only between sites with like neighbours, and to about 0.03 electron. In our tests an imbalance of under 0.2 electron followed the gradient poorly.", "At Mg1, Mg2 and Mg3, a coarser mesh of k-points may change the gradient by up to a quarter, or by 0.04 × 10²¹ V/m² where it is small.", "Where the asymmetry is near 1, Vzz's sign and axis say little."]}, "run_times": {"this_property": ["r²SCAN single point with electric field gradients, 2 runs (11 atoms): 12 s (441 k-points) and 20 s (896 k-points) on 16 vCPUs.", "r²SCAN single point (11 atoms, 441 k-points): 13 s on 16 vCPUs (AMD EPYC).", "Together these used 12 vCPU-minutes."]}}